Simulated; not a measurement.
{"formula": "InOCl", "space_group": "Pmmn", "property": "band gap", "method": {"name": "HSE06, without phonons or spin–orbit coupling, but for the values that name the coupling", "program": "dft"}, "notes": ["Coordinates of k are in the reciprocal axes of the conventional cell."], "caution": "The crystal's structure or ground state is in some doubt; see the notes after the results.", "values": {"band_gap_eV": 4.01, "gap_type": "indirect", "valence_top_at": "zone-boundary point k = (0.5, 0.5, 0)", "conduction_bottom_at": "Γ", "least_direct_gap_eV": 4.28, "least_direct_gap_at": "Γ", "band_gap_with_spin_orbit_eV": 4.01}, "structure": {"origin_choice": 2, "cell": {"a": 3.533, "b": 4.077, "c": 8.064}, "sites": [["In", "2a", 0.25, 0.25, 0.1233], ["O", "2b", 0.25, 0.75, 0.0459], ["Cl", "2b", 0.25, 0.75, 0.6535]], "relaxed_in": "r²SCAN+rVV10", "starting_structure": "a calculated one from the Materials Project"}, "ground_state": {"method": "r²SCAN+rVV10", "program": "dft", "energy_above_hull_meV_per_atom": 0, "band_gap_eV": 3.08, "magnetic_order": "none"}, "notes_on_the_results": {"notes": ["Spin–orbit coupling doesn't change the gap in r²SCAN on this structure, and so is taken not to change HSE06's.", "The remaining notes are on the crystal's structure and ground state.", "Learned potentials relaxed some other structures of this formula and put them higher, and DFT didn't calculate them, so one may still be lower."], "on_the_method": {"known_error": "In our tests on crystals other than halides to which it gave 4 to 6 eV, HSE06 missed 14 measured band gaps by 0.4 eV on average, nearly always too narrow, and 28 edges of absorption by as much, either way."}}, "run_times": {"this_property": ["HSE06 single point (6 atoms, 64 k-points): 8 s on 16 vCPUs (AMD EPYC).", "r²SCAN single point, 2 runs (6 atoms): 5 s (80 k-points) and 7 s (336 k-points) on 4 vCPUs (AMD EPYC).", "r²SCAN single point with band energies, 4 runs (6 atoms, 80 k-points): from 5 s (bands at 16 k-points) to 9 s (bands at 109 k-points) on 4 vCPUs (AMD EPYC), summing to 25 s.", "r²SCAN+SOC single point with band energies (6 atoms, 80 k-points, with a search for the band edges over many further k-points): 6 s on 16 vCPUs (AMD EPYC).", "Together these used 6.2 vCPU-minutes.", "Of these, the runs added for a study of the band edges with spin–orbit coupling (methods run: r²SCAN, r²SCAN+SOC) used 4.1 vCPU-minutes.", "A calculation may also rest on runs that weren't added for it."]}}